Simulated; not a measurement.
{"formula": "V2Fe3Ni3", "space_group": "Pmmm", "property": "magnetic moments under pressure", "method": {"name": "r²SCAN, from cells of slightly less and more volume with the shape and atoms relaxed, at 0 K", "program": "dft", "known_error": "In our tests of r²SCAN on three strongly magnetic metals, the net moment's fall with pressure was within 12% of the measured one in two of them, but three times too small in YFe₂, and in 29 crystals whose d ln m/d ln V was 1 or more, another meta-GGA found no magnetic order in half, and typically differed by a factor of two in the rest."}, "notes": ["The remaining notes are on the crystal's structure and ground state.", "r²SCAN puts the magnetic metals Cr, Fe and Co too low in energy beside many of their compounds, so one that has been made can seem unstable, most of all where that element is among its competing phases.", "r²SCAN can give a metal moments that are too large, or that the real one lacks, and can choose the wrong order."], "structure": {"cell": {"a": 3.559, "b": 3.611, "c": 7.127}, "sites": [["V", "2q", 0, 0, 0.2478], ["Fe", "1b", 0.5, 0, 0], ["Fe", "1d", 0.5, 0, 0.5], ["Fe", "1e", 0, 0.5, 0], ["Ni", "1g", 0, 0.5, 0.5], ["Ni", "2t", 0.5, 0.5, 0.2564]], "relaxed_in": "r²SCAN", "starting_structure": "a calculated one from the Alexandria database"}, "values": {"log_moment_slope_with_log_volume": 1.53, "hydrostatic_bulk_modulus_GPa": 177}, "ground_state": {"method": "r²SCAN", "program": "dft", "energy_above_hull_meV_per_atom": 46, "magnetic_order": "ferrimagnetic"}, "notes_on_the_results": {"notes": ["With 2% less and more volume (steps of 0.02 in ln V), and the shape and atoms relaxed, in the same magnetic order, the pressure changes by +3.71 and −3.35 GPa, which is a bulk modulus of 177 GPa. Each 1% of volume changes a by 0.33%, b by 0.32% and c by 0.34%.", "The integral of the spin density's size, which is 1.54 μB per atom, changes by −3.07% when squeezed and by +3.05% when stretched, so d ln m/d ln V is 1.53. The net moment changes by +0.002 and −0.002 μB per formula unit."]}, "run_times": {"this_property": ["r²SCAN relaxation in a fixed cell, 6 runs (8 atoms, 900 k-points, spin-polarised): from 18 s to 56 s (both of those: 3 steps) on 16 vCPUs, summing to 3.2 min."]}}